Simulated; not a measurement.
{"formula": "Rb6InP3", "space_group": "P1", "property": "spin–orbit splittings at the band edges", "method": {"name": "r²SCAN with spin–orbit coupling", "program": "dft", "known_error": "In our tests on 11 semiconductors with no atom heavier than tellurium, r²SCAN's split-off energies were typically 5% under the measured ones (in Carrier and Wei, arXiv:cond-mat/0403409), while its gaps are usually too narrow, and its spin splittings have had only one test against measurement (Sakano et al., arXiv:1205.3005)."}, "notes": ["The bands, and so the gap, were made self-consistent with spin–orbit coupling, with no atom moved.", "Coordinates of k are in the reciprocal axes of the conventional cell."], "caution": "The crystal's structure or ground state is in some doubt; see the notes after the results.", "values": {"r²SCAN_gap_without_the_coupling_eV": 1.02, "r²SCAN_gap_with_the_coupling_eV": 1.02, "valence_top_at": "zone-boundary point k = (0, 0.5, 0.5)", "conduction_bottom_at": "Γ", "valence_spin_splitting_meV": 0, "valence_spin_splitting_coefficient_α_eV_Å": "under 0.05", "conduction_spin_splitting_meV": 0, "conduction_spin_splitting_coefficient_α_eV_Å": "under 0.05"}, "structure": {"cell": {"a": 9.185, "b": 9.174, "c": 10.258, "alpha": 73.08, "beta": 81.73, "gamma": 60.11}, "sites": [["Rb", "1a", 0, 0, 0], ["Rb", "1a", 0.0067, 0.2088, 0.2769], ["Rb", "1a", 0.2476, 0.6132, 0.2791], ["Rb", "1a", 0.2873, 0.3713, 0.0117], ["Rb", "1a", 0.3072, 0.1244, 0.7317], ["Rb", "1a", 0.3743, 0.83, 0.4753], ["Rb", "1a", 0.4122, 0.6839, 0.8311], ["Rb", "1a", 0.6195, 0.2735, 0.5053], ["Rb", "1a", 0.6517, 0.9869, 0.273], ["Rb", "1a", 0.6734, 1.0103, 0.8848], ["Rb", "1a", 0.8965, 0.4756, 0.8638], ["Rb", "1a", 0.9328, 0.5002, 0.4964], ["In", "1a", 0.6325, 0.6505, 0.1352], ["In", "1a", 0.9788, 0.8179, 0.6335], ["P", "1a", 0.0062, 0.0733, 0.6483], ["P", "1a", 0.2402, 0.5285, 0.6434], ["P", "1a", 0.3618, 0.9396, 0.1096], ["P", "1a", 0.6287, 0.3777, 0.1259], ["P", "1a", 0.6861, 0.8498, 0.6221], ["P", "1a", 0.9134, 0.6399, 0.1398]], "relaxed_in": "r²SCAN+rVV10", "starting_structure": "a guess, made by putting other elements into another crystal's structure, and relaxing or resizing it with learned potentials"}, "ground_state": {"method": "r²SCAN+rVV10", "program": "dft", "energy_above_hull_meV_per_atom": 0, "magnetic_order": "none"}, "notes_on_the_results": {"notes": ["Without the coupling, neither edge is a threefold level that lies clear of the other bands, so no split-off energy is given.", "Spins at the valence edge: the band's two branches lie within 1 meV of each other. Near the zone-boundary point k = (0, 0.5, 0.5) they have no splitting that is linear in k, or one with a coefficient under 0.05 eV Å. The fit gives about 0.020, which is too small to be resolved here.", "Spins at the conduction edge: the band's two branches lie within 1 meV of each other. Near Γ they have no splitting that is linear in k, or one with a coefficient under 0.05 eV Å. The fit gives about 0.014, which is too small to be resolved here.", "The remaining notes are on the crystal's structure and ground state.", "At its size, the gap in r²SCAN+rVV10 is typically 20 to 40% too narrow, by our tests, and can be under half the real one."]}, "run_times": {"this_property": ["r²SCAN single point (20 atoms, 18 k-points): 50 s on 4 vCPUs (Intel Xeon).", "r²SCAN single point (20 atoms, 60 k-points): 43 s on 16 vCPUs (Intel Xeon).", "r²SCAN single point with band energies, 2 runs (20 atoms, 18 k-points): 27 s (bands at 43 k-points) and 64 s (bands at 97 k-points) on 16 vCPUs (Intel Xeon).", "r²SCAN+SOC single point with band energies (20 atoms, 18 k-points, with a search for the band edges over many further k-points): 3.2 min on 16 vCPUs (Intel Xeon).", "Together these used 91 vCPU-minutes."]}}